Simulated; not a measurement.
{"formula": "CuInHfS4", "space_group": "Imma", "property": "lattice thermal conductivity", "of": {"temperature_K": 300}, "method": {"name": "the phonons' Boltzmann equation with three-phonon, four-phonon and isotope scattering, and wave-like tunnelling between branches, on forces from r²SCAN", "program": "The DFT code, phono3py 4.13 and FourPhonon 1.3, with our own scripts for the force constants", "known_error": "In our test of r²SCAN near 300 K on 44 crystals that are bonded in three dimensions, it lay typically 13% above single crystals' measured values and 50% above polycrystals', and one in ten was off by a factor of 2."}, "notes": ["The crystal is taken as perfectly ordered, and any mixing of its elements on one kind of site, as in a solid solution, would usually lower the conductivity, and greatly if their masses differ widely.", "The conductivity is a mean over directions, for the perfect lattice as it is at 0 K, whether or not that survives to this temperature.", "The force constants were fitted to the forces in 100 randomly displaced supercells, with Born charges found by perturbation theory with r²SCAN.", "The strongest bonds set the cubic forces' share, which says little of a loosely held atom.", "The carriers' medians are weighted by the heat that each mode carries, and that of the free path needn't be the product of the other two. These medians follow whichever modes still carry the heat, so more scattering can raise them.", "Branches are counted from the lowest at each wavevector.", "The phonons' mesh has 630 wavevectors, and a listed mode's share of the heat is that of all its equivalent wavevectors together. The modes nearest Γ also stand for the longer waves that the mesh misses, so their shares, and those of the lowest frequencies, depend on the mesh.", "Tunnelling between branches is in the conductivity, and is left out of the shares of the heat and of the medians.", "An element's sites are numbered in the order in which the structure lists them.", "Wavevectors q are in the reciprocal axes of the conventional cell.", "The values leave out spin–orbit coupling.", "The remaining notes are on the crystal's structure and ground state.", "r²SCAN puts Cu's and Ag's filled d levels too high, so such a compound's gap is typically 0.6 to 1.1 eV too narrow, and can close."], "structure": {"cell": {"a": 7.321, "b": 7.398, "c": 10.643}, "sites": [["Cu", "4e", 0, 0.25, 0.6203], ["In", "4a", 0, 0, 0], ["Hf", "4c", 0.25, 0.25, 0.25], ["S", "8h", 0, 0.0093, 0.2546], ["S", "8i", 0.2469, 0.25, 0.0085]], "relaxed_in": "r²SCAN", "starting_structure": "a calculated one from the Alexandria database"}, "values": {"conductivity_W_per_m_K": 3.5, "conductivity_by_axis_W_per_m_K": {"a": 4.2, "b": 2.9, "c": 3.2}, "isotopically_pure_conductivity_W_per_m_K": 3.5, "conductivity_in_100_nm_grains_W_per_m_K": 1.9, "conductivity_by_axis_within_one_100_nm_grain_W_per_m_K": {"a": 2.3, "b": 1.7, "c": 1.5}, "frequency_below_which_heat_is_carried_in_100_nm_grains_cm-1": {"50%": 44, "90%": 139}, "percent_of_heat_by_the_lowest_three_branches_in_100_nm_grains": 61, "lattice_thermal_diffusivity_mm2_per_s": 1.9, "isochoric_heat_capacity_MJ_per_m3_K": 1.85, "heat_carriers": {"median_free_path_nm": 98, "median_speed_km_per_s": 2.4, "median_lifetime_ps": 36, "percent_of_heat_capacity_that_carries_half_the_heat": 0.32}, "frequency_below_which_heat_is_carried_cm-1": {"50%": 31, "90%": 90}, "percent_of_heat_by_frequency_cm-1": {"0 to 20": 26, "20 to 40": 41, "40 to 60": 14, "60 to 80": 6, "80 to 100": 5, "100 to 120": 1, "120 to 140": 1, "over 140": 5}, "percent_of_heat_by_branch": {"1": 27, "2": 35, "3": 16, "4": 2, "5": 1, "6": 2, "7 to 42": 16}, "modes_that_carry_the_most_heat": [{"branch": 3, "at": "q = (1/9, 0, 0)", "equivalent_wavevectors": 2, "frequency_cm-1": 26, "speed_km_per_s": 5.0, "lifetime_ps": 90, "percent_of_heat": 4.7}, {"branch": 2, "at": "q = (1/9, 0, 0)", "equivalent_wavevectors": 2, "frequency_cm-1": 14, "speed_km_per_s": 2.7, "lifetime_ps": 320, "percent_of_heat": 4.7}, {"branch": 2, "at": "q = (0, 0, 1/5)", "equivalent_wavevectors": 2, "frequency_cm-1": 17, "speed_km_per_s": 2.6, "lifetime_ps": 210, "percent_of_heat": 3.9}, {"branch": 1, "at": "q = (0, 0, 1/5)", "equivalent_wavevectors": 2, "frequency_cm-1": 16, "speed_km_per_s": 2.5, "lifetime_ps": 210, "percent_of_heat": 3.6}, {"branch": 1, "at": "q = (1/9, 1/7, 0)", "equivalent_wavevectors": 4, "frequency_cm-1": 22, "speed_km_per_s": 2.5, "lifetime_ps": 120, "percent_of_heat": 3.3}, {"branch": 2, "at": "q = (1/9, 1/7, 1/5)", "equivalent_wavevectors": 8, "frequency_cm-1": 28, "speed_km_per_s": 2.7, "lifetime_ps": 56, "percent_of_heat": 3.2}, {"branch": 1, "at": "q = (1/9, 0, 1/5)", "equivalent_wavevectors": 4, "frequency_cm-1": 20, "speed_km_per_s": 2.4, "lifetime_ps": 120, "percent_of_heat": 3.1}, {"branch": 2, "at": "q = (1/9, 1/7, 0)", "equivalent_wavevectors": 4, "frequency_cm-1": 23, "speed_km_per_s": 2.7, "lifetime_ps": 83, "percent_of_heat": 2.8}], "heat_capacity_weighted_anharmonic_linewidth_percent_of_frequency": 3.5, "cubic_forces_at_classical_thermal_displacements_percent_of_harmonic": 20, "four_phonon_percent_of_heat_carrying_phonons_scattering": 15, "tunnelling_percent_of_conductivity": 6}, "ground_state": {"method": "r²SCAN", "program": "dft", "energy_above_hull_meV_per_atom": 26, "magnetic_order": "none"}, "notes_on_the_results": {"notes": ["The conductivity would be 19% higher without four-phonon scattering, and unchanged in the relaxation-time approximation.", "Our own correction for the longest sound waves, which phono3py's mesh samples poorly, gives 17% of the conductivity.", "The grains' walls are taken to scatter every phonon. The conductivity in grains includes 0.22 W/(m K) of tunnelling, which was calculated again with the walls' scattering added to the modes' widths. The values by axis within one grain include tunnelling.", "Tunnelling isn't calculated again for the mean values without four-phonon scattering and with one isotope of each element, but is held at 0.21 W/(m K).", "By the fitted force constants, the lowest optical mode at Γ is 42 cm⁻¹, with 74% of its kinetic energy on In and 17% on Hf; and the lowest mode of the waves that double the cell, at q = (0, 1/2, 1/2), is 38 cm⁻¹, moving the atoms mostly along a, with 73% of its kinetic energy on Hf and 16% on S (12% on S1). Under 40 cm⁻¹ the fit can be off by tens of cm⁻¹, and can hide a weak instability. A mode can be low because its atoms are heavy, so these shares needn't show which atom is held most loosely.", "A separate calculation of its harmonic spectrum, by frozen waves, found no imaginary mode at its own wavevectors."]}, "run_times": {"this_property": ["Drawing of randomly displaced supercells: 1 s on 4 vCPUs (AMD EPYC).", "r²SCAN single point, 104 runs: from 7 s (42 atoms, 9 k-points) to 71 s (70 atoms, 18 k-points) on 16 vCPUs, summing to 36 min.", "r²SCAN DFPT permittivity and Born charges with their ground state (14 atoms, 5×5×5 k-mesh, 7×7×7 k-mesh for the density and further k-points of its own for the field's response): 2.4 min on 16 vCPUs (Intel Xeon).", "phono3py and FourPhonon, phonon Boltzmann transport with three-phonon scattering and randomly sampled four-phonon processes, after a fit of force constants to given forces (14 atoms, 630 three-phonon q-points): 4.3 min on 16 vCPUs (AMD EPYC).", "Together these used 11 vCPU-hours."]}}